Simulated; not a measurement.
{"material": "amorphous B₅₂Si₂₂Al₁₆Zn₁₀ oxide", "nominal_atomic_percent": {"Al": 6.25, "B": 20.31, "O": 60.94, "Si": 8.59, "Zn": 3.91}, "how_its_cells_were_made": "The learned potential PET-MAD-S 1.6 cooled 6 melts of about 99 atoms (starting temperature 3400 to 4200 K) at 95 to 120 K/ps, with its pressure corrected to DFT's, to 45% of their starting temperature, and then to 300 K in a few ps. VASP, in r²SCAN+rVV10 without spin, then relaxed each glass's atoms and volume at 0 K. Springs kept the hot anions from pairing. So fast a quench leaves more disorder than a real glass has, and the composition may really crystallise or unmix.", "cell": "Number 1 of 6. One cell's values scatter about the glass's.", "atoms_in_the_cell": {"Al": 6, "B": 20, "O": 61, "Si": 9, "Zn": 4}, "structure": {"method": "A learned potential's quench, last relaxed in r²SCAN+rVV10 by our DFT code.", "cubic_cell_side_angstrom": 10.89, "positions_angstrom": {"Al": [[10.5, 7.87, 6.29], [0.97, 2.98, 7.61], [8.75, 3.71, 6.77], [9.74, 7.9, 3.31], [7.98, 0.29, 10.01], [3.82, 3.85, 0.73]], "B": [[3.77, 0.02, 8.06], [6.06, 7.35, 7.78], [0.0, 9.51, 2.26], [5.8, 4.37, 9.68], [7.25, 6.02, 6.0], [5.5, 3.63, 3.29], [6.11, 5.95, 3.89], [6.2, 9.8, 7.92], [6.48, 9.37, 0.69], [0.48, 5.92, 7.92], [0.82, 1.63, 2.64], [7.0, 2.57, 8.73], [3.64, 9.26, 4.17], [2.5, 4.62, 7.41], [0.98, 5.18, 1.54], [1.91, 10.12, 0.65], [9.56, 7.28, 8.72], [2.19, 1.03, 9.48], [1.8, 2.83, 0.97], [2.83, 0.21, 2.76]], "O": [[9.61, 0.14, 9.32], [2.15, 1.4, 2.94], [3.36, 10.57, 3.91], [6.07, 3.57, 8.61], [2.02, 8.78, 0.17], [6.89, 5.03, 10.3], [8.28, 5.2, 5.99], [5.04, 7.23, 8.7], [9.1, 6.8, 2.17], [7.24, 10.75, 8.02], [1.25, 4.76, 8.21], [6.69, 0.77, 5.59], [7.2, 1.86, 9.82], [9.36, 5.03, 0.16], [3.54, 6.9, 1.47], [10.68, 1.43, 3.42], [4.99, 3.87, 2.01], [6.61, 8.57, 7.55], [5.5, 8.41, 0.8], [2.77, 6.59, 9.88], [10.68, 6.47, 8.96], [4.61, 4.51, 10.28], [3.4, 5.62, 7.48], [9.27, 0.36, 6.35], [7.01, 9.79, 1.9], [9.61, 8.27, 7.8], [8.05, 4.39, 2.33], [4.44, 8.51, 3.38], [1.65, 0.15, 10.39], [2.04, 4.23, 1.33], [8.43, 6.87, 9.36], [8.83, 4.32, 8.51], [0.48, 6.4, 6.67], [6.53, 6.25, 7.16], [5.67, 4.68, 4.15], [2.95, 10.45, 1.57], [1.28, 1.88, 8.91], [2.5, 3.43, 6.82], [4.93, 10.19, 7.98], [3.51, 0.87, 9.08], [2.79, 10.67, 7.13], [2.9, 2.39, 0.36], [8.3, 2.72, 5.1], [1.09, 6.38, 0.97], [2.7, 8.15, 7.8], [3.12, 8.69, 5.3], [7.7, 2.29, 7.51], [6.87, 9.86, 10.4], [10.81, 4.76, 2.25], [10.42, 2.98, 6.66], [0.56, 10.32, 1.35], [5.87, 6.5, 2.6], [8.75, 0.58, 0.78], [0.51, 8.45, 2.88], [6.75, 6.64, 4.83], [9.48, 7.86, 4.96], [0.64, 2.21, 1.3], [9.49, 9.66, 2.58], [0.72, 9.28, 6.47], [5.89, 2.39, 3.65], [7.97, 0.84, 3.32]], "Si": [[7.78, 0.78, 6.79], [4.83, 7.68, 2.07], [8.3, 10.74, 2.13], [9.28, 5.25, 1.79], [7.2, 1.77, 4.38], [3.49, 6.91, 8.47], [2.35, 7.25, 0.4], [8.48, 5.26, 9.73], [2.34, 9.2, 6.63]], "Zn": [[10.1, 1.76, 5.13], [10.21, 10.22, 7.75], [10.64, 0.73, 10.84], [6.58, 5.02, 1.35]]}}, "density": {"method": "The volume that VASP's r²SCAN+rVV10 gave after the learned potential's quench.", "known_error": "It was 4% from the measured density (root mean square) in 45 oxide glasses and dense films.", "g_per_cm3": 2.4}, "thermal_conductivity": {"method": "Calculated by the harmonic theory of Allen and Feldman, in r²SCAN+rVV10 without spin, by our plane-wave PAW DFT code. That relaxed the cell's atoms again at its volume, to 0.003 eV/Å, and found its force constants by perturbation theory, at 500 eV and Γ. They were interpolated to 4×4×4 wavevectors, with the long-ranged forces of the Born charges. A mode's diffusivity sums its couplings to the others by the heat flux, and we gave that sum's delta function a Gaussian's standard deviation of 1.7 meV, which is four spacings of the lower half of the modes. The modes have Bose–Einstein statistics, and the structure is frozen at every temperature. Anharmonicity, the long free paths of sound waves, any electrons' heat and a film's interfaces are left out.", "known_error": "It usually reads low, and it failed its check on films. For about 55 bulk oxide glasses at room temperature, it gave a median 0.8 of the measured value, and 0.65 to 1.1 for eight in ten. About a quarter of those were measured as diffusivities, which we multiplied by our own heat capacities. For 19 oxide and nitride films the median was 0.8 too, but that range was 0.5 to 1.6, and it predicted the changes between one laboratory's films no better than assuming none. In–Zn and In–Ga–Zn oxides read 0.45 to 0.75, and no oxide of Hf or Zr could be checked. Other temperatures are nearly unchecked, and the cold values can be much lower still, as Si₃N₄'s was at 100 K.", "at_300_k_w_per_m_k": 0.665, "along_x_y_and_z_at_300_k_w_per_m_k": [0.611, 0.64, 0.743], "by_temperature_w_per_m_k": {"100 K": 0.334, "150 K": 0.454, "200 K": 0.543, "250 K": 0.611, "300 K": 0.665, "400 K": 0.741, "500 K": 0.792, "600 K": 0.827}}, "dielectric_response": {"method": "Perturbation theory in r²SCAN+rVV10 by our DFT code, on a shifted 2×2×2 mesh, with the ions' part from the harmonic modes at Γ. One soft mode can dominate that part in a cell.", "known_error": "These weren't themselves checked against measurements. In 356 oxide cells both constants were a median 2% above those of a method in VASP, whose static constant erred by about 25% against measured oxides. That one was 1.6 to 1.8 times too high for five of nine films with much La or Zr, and only 0.4 to 0.6 of the four highest measured constants, those of Nb₂O₅, SrTa₂O₆, LaLuO₃ and a bismuth borate.", "electronic_dielectric_constant": 2.32, "static_dielectric_constant": 4.42, "mean_born_charges_e": {"Al": 2.65, "B": 2.22, "O": -1.6, "Si": 3.24, "Zn": 1.99}}, "run_times": ["r²SCAN+rVV10 relaxation, perturbation theory with a field and Allen–Feldman sums in our DFT code (100 atoms): 399 s on 16 vCPUs (AMD EPYC)."]}